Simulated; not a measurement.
{"material": "amorphous SiO₂/largely crystalline HfO₂ with an oxide layer of 50% Eu and 50% La", "family": "dipole layers between amorphous silica and largely crystalline hafnia", "design": {"dopant": "La", "codopant": "Eu", "share": 50}, "added_cations_1e14_per_cm2": {"Eu": 3.63, "La": 3.63}, "method": "Learned potentials made this structure. NEP89 quenched the two films, and PET-MAD relaxed them, and then, with every mass set to 25 u, melted the middle of the stack at 5000 K, held it at 3200 K for 4.5 ps, cooled it to 1400 K in 9 ps and then to 100 K, and relaxed it. r²SCAN in VASP at 420 eV (PAW, Γ point, dipole correction) then relaxed it for up to 12 steps, towards 0.12 eV/Å. Atoms tagged 0 stayed where the potentials put them, and those tagged 2 moved as one body. A threshold shift is the vacuum step of a blank, which is the same stack with a layer of HfO₂, less this stack's. The learned potential is poor for open 4f shells, so it melted Y in place of Eu, and only the DFT relaxation tells the two apart. There Eu is trivalent, with its 4f electrons held in the core, so their levels are left out of the gap. Our DFT code has no PAW file of Eu, Gd or Yb with 4f in the core, so VASP calculated these cells. The undoped ones are our DFT code's.", "check_against_measurements": "This method missed its check: for six elements, differences between mean shifts were 0.32 V off, where 0.25 was allowed and predicting no change gives 0.44. That supports a large change's direction, and not its size. The other quantities are unchecked. No measured shift was compared for Eu.", "limits": "There is no silicon channel, gate metal or fixed charge, and the layer was put at the interface by hand. The potentials have no explicit long-range electrostatics. PET-MAD's energies favour large dipoles more than r²SCAN's do, so it probably exaggerates differences between layers. The slab's free faces can set its gap. The melt's height is fixed by an assumed volume for each oxide, which the added thickness mostly repeats.", "note": "This is one small glass. Its step scatters from glass to glass by 0.6 to 1.2 V, depending on the layer, so only the mean of many is a prediction. A state's shares are of its weight inside VASP's PAW spheres, and another division would give other shares.", "zero_of_the_shifts": "The blank only adds HfO₂ to HfO₂, which should shift nothing, yet its vacuum step lies 0.26 ± 0.05 V from that of the stack with no layer, for an unknown cause. So the zero of these shifts is unsure by about that much, and those from the blank were mostly more negative than the measured ones.", "threshold_shift_of_all_cells_V": {"mean": -0.536, "standard_error": 0.068, "cells": 127, "mean_from_the_stack_with_no_layer": -0.275}, "r2SCAN": {"vacuum_step_hafnia_less_silica_eV": -2.283, "slab_gap_eV": 3.305, "highest_filled_state_shares": {"Si": 0.01, "O": 0.98, "Hf": 0.0, "Eu": 0.02, "La": 0.0}, "lowest_empty_state_shares": {"Si": 0.0, "O": 0.15, "Hf": 0.85, "Eu": 0.0, "La": 0.0}, "threshold_shift_V": 1.036, "largest_force_left_eV_per_angstrom": 0.474, "dopants": {"Eu": {"effective_coordination_number": 4.77, "oxygen_bond_angstrom": 2.277, "share_of_its_oxygens_on_Si": 0.5, "share_of_its_oxygens_on_Hf": 0.5}, "La": {"effective_coordination_number": 5.88, "oxygen_bond_angstrom": 2.427, "share_of_its_oxygens_on_Si": 0.45, "share_of_its_oxygens_on_Hf": 0.64}}, "Si_O_Si_bridges": 41, "oxygens_on_one_Si": 14, "O_O_bonds": 0}, "structure_from_the_learned_potentials": {"cell_angstrom": [10.5, 10.5, 30.0], "elements": "Si O O O O O O Si O Si O O Si O Si Si O O O O O O O Si O Si Si Si O Si O O Si O Si O O O Si Si O O O O O O Si Si O O O O O O Si Si O O O O O Si Si O O O O Si O Si O Si Hf O O Hf O O Hf Hf Hf O O Hf O O Hf O O O O O O Hf Hf O O Hf O O O O O O O O Hf O O Hf O O Hf Hf O O Hf O O O O O O Hf O Hf O O O Hf O O O Hf Hf Hf Hf O O O O O Hf Hf Eu O O La O O Eu O O O La La La O O O O O Eu Eu", "tags": "11101010101011101001100101010110001111101001011000011100110100110100000121111222111222112121221211121112111222122122121122212111121221212121222211111111111111111111", "positions_angstrom": [[9.008, 6.746, 16.102], [4.663, 9.87, 14.195], [1.712, 2.34, 18.842], [4.388, 4.452, 6.373], [4.248, 8.728, 10.489], [7.135, 4.186, 6.306], [1.615, 0.627, 12.098], [8.097, 5.47, 6.682], [7.379, 6.77, 16.309], [2.338, 1.19, 6.118], [6.002, 1.342, 10.067], [5.652, 2.505, 7.75], [8.285, 8.005, 10.492], [7.292, 6.752, 10.164], [1.344, 3.134, 14.181], [0.326, 8.301, 8.742], [1.043, 8.756, 12.748], [5.387, 7.601, 8.351], [7.51, 8.94, 7.284], [8.087, 1.717, 11.338], [9.631, 6.083, 14.789], [2.685, 3.723, 8.085], [7.8, 0.941, 7.875], [1.788, 2.209, 11.574], [9.202, 10.196, 5.729], [7.353, 3.154, 11.654], [0.176, 9.542, 6.06], [8.007, 0.177, 11.836], [9.549, 5.746, 5.981], [4.664, 2.016, 10.998], [9.296, 7.513, 11.725], [5.148, 8.707, 6.089], [6.307, 1.23, 8.522], [0.181, 9.492, 7.674], [5.552, 0.558, 13.629], [8.046, 3.642, 13.06], [9.244, 8.28, 9.258], [2.787, 8.54, 8.163], [7.34, 5.298, 9.399], [5.132, 10.328, 6.345], [10.428, 3.28, 14.996], [1.743, 5.409, 6.145], [5.978, 4.854, 8.587], [3.279, 2.723, 11.828], [0.517, 6.892, 7.952], [3.639, 1.84, 9.643], [4.101, 8.42, 8.956], [0.481, 6.482, 6.378], [0.49, 7.967, 5.592], [2.345, 2.781, 5.66], [3.814, 0.568, 5.8], [7.51, 9.381, 10.962], [1.02, 8.268, 10.241], [0.792, 3.059, 12.602], [2.765, 4.144, 6.515], [6.256, 7.944, 7.02], [7.846, 4.251, 10.544], [1.924, 4.683, 14.321], [8.501, 5.274, 8.257], [5.734, 3.152, 11.657], [6.557, 0.323, 5.682], [7.849, 10.387, 6.613], [0.428, 10.298, 12.924], [0.895, 6.158, 12.006], [1.267, 0.123, 5.488], [1.192, 2.432, 10.062], [5.297, 0.058, 7.971], [2.272, 2.344, 8.831], [1.971, 1.234, 7.701], [5.749, 4.013, 7.196], [7.004, 6.656, 6.402], [0.466, 7.63, 11.639], [9.973, 2.191, 24.077], [2.595, 0.434, 17.041], [7.207, 3.858, 20.816], [0.782, 5.756, 20.439], [10.0, 7.291, 20.335], [3.575, 3.94, 24.503], [2.132, 7.438, 22.982], [4.723, 5.688, 24.07], [3.234, 3.835, 18.911], [2.616, 6.788, 16.296], [6.871, 9.369, 18.741], [9.971, 5.69, 24.085], [5.973, 5.689, 22.485], [6.015, 0.438, 24.451], [0.55, 2.405, 20.391], [1.908, 3.956, 20.868], [8.823, 7.441, 24.512], [9.619, 9.734, 19.228], [8.826, 0.447, 24.512], [1.559, 0.456, 20.703], [8.824, 3.939, 24.507], [4.722, 9.186, 24.075], [0.618, 9.025, 20.386], [0.722, 9.184, 22.5], [6.858, 2.169, 18.81], [8.18, 3.732, 19.046], [7.518, 3.77, 16.892], [0.766, 3.942, 24.45], [7.061, 7.451, 20.837], [7.154, 5.527, 18.866], [1.921, 5.55, 18.785], [3.25, 9.187, 22.688], [4.69, 5.484, 18.32], [4.446, 0.432, 20.663], [6.207, 5.265, 16.875], [8.502, 2.192, 22.688], [0.766, 0.44, 24.45], [7.388, 7.44, 22.978], [3.03, 3.755, 16.913], [3.575, 7.438, 24.502], [9.974, 9.19, 24.087], [5.757, 5.714, 20.36], [8.501, 9.192, 22.701], [3.247, 5.689, 22.686], [8.072, 0.495, 18.829], [0.729, 2.189, 22.494], [4.61, 7.33, 20.277], [7.072, 0.456, 20.816], [0.721, 5.693, 22.498], [3.254, 2.187, 22.693], [6.016, 3.945, 24.45], [5.616, 2.079, 20.407], [3.575, 0.436, 24.506], [5.611, 9.178, 20.333], [0.166, 0.198, 14.434], [4.272, 2.03, 18.637], [9.978, 4.307, 19.881], [7.389, 0.442, 22.984], [1.965, 7.46, 20.842], [8.5, 5.692, 22.697], [6.015, 7.435, 24.446], [3.441, 6.025, 14.666], [7.386, 3.942, 22.978], [3.011, 0.367, 19.011], [4.722, 2.189, 24.082], [4.274, 9.336, 18.732], [5.976, 2.195, 22.5], [4.638, 3.934, 20.446], [0.765, 7.441, 24.46], [5.976, 9.185, 22.493], [2.137, 3.938, 22.977], [2.138, 0.438, 22.979], [9.859, 5.012, 12.962], [5.112, 5.169, 15.269], [2.388, 2.042, 14.59], [0.988, 4.954, 16.617], [4.785, 0.765, 12.164], [1.668, 9.104, 18.699], [3.496, 9.209, 12.421], [9.56, 8.215, 16.487], [9.517, 5.837, 17.412], [8.764, 0.83, 16.94], [0.36, 10.121, 16.665], [8.366, 7.605, 18.801], [8.152, 2.205, 15.147], [9.565, 10.341, 12.095], [9.314, 1.967, 19.559], [3.652, 7.294, 13.308], [5.723, 1.736, 14.758], [7.169, 0.261, 13.263], [3.846, 1.886, 16.106], [3.234, 7.424, 18.482]]}, "structure_after_r2SCAN": {"cell_angstrom": [10.5, 10.5, 30.0], "elements": "Si O O O O O O Si O Si O O Si O Si Si O O O O O O O Si O Si Si Si O Si O O Si O Si O O O Si Si O O O O O O Si Si O O O O O O Si Si O O O O O Si Si O O O O Si O Si O Si Hf O O Hf O O Hf Hf Hf O O Hf O O Hf O O O O O O Hf Hf O O Hf O O O O O O O O Hf O O Hf O O Hf Hf O O Hf O O O O O O Hf O Hf O O O Hf O O O Hf Hf Hf Hf O O O O O Hf Hf Eu O O La O O Eu O O O La La La O O O O O Eu Eu", "tags": "11101010101011101001100101010110001111101001011000011100110100110100000121111222111222112121221211121112111222122122121122212111121221212121222211111111111111111111", "positions_angstrom": [[8.803, 6.8, 15.923], [4.637, 9.827, 14.165], [1.501, 2.267, 18.723], [4.388, 4.452, 6.373], [4.29, 8.725, 10.484], [7.135, 4.186, 6.306], [1.521, 0.62, 12.034], [8.097, 5.47, 6.682], [7.168, 6.737, 16.16], [2.338, 1.19, 6.118], [5.983, 1.316, 10.069], [5.652, 2.505, 7.75], [8.25, 8.0, 10.444], [7.26, 6.748, 10.141], [1.188, 3.086, 14.111], [0.326, 8.301, 8.742], [0.932, 8.782, 12.773], [5.387, 7.601, 8.351], [7.51, 8.94, 7.284], [8.052, 1.732, 11.305], [9.442, 6.096, 14.633], [2.685, 3.723, 8.085], [7.8, 0.941, 7.875], [1.716, 2.202, 11.542], [9.202, 10.196, 5.729], [7.285, 3.151, 11.625], [0.176, 9.542, 6.06], [7.942, 0.168, 11.727], [9.549, 5.746, 5.981], [4.612, 2.01, 10.977], [9.257, 7.481, 11.685], [5.148, 8.707, 6.089], [6.307, 1.23, 8.522], [0.181, 9.492, 7.674], [5.521, 0.507, 13.569], [7.926, 3.616, 13.052], [9.238, 8.249, 9.232], [2.767, 8.554, 8.185], [7.333, 5.299, 9.392], [5.132, 10.328, 6.345], [10.317, 3.24, 14.986], [1.743, 5.409, 6.145], [5.978, 4.854, 8.587], [3.209, 2.709, 11.8], [0.517, 6.892, 7.952], [3.629, 1.828, 9.624], [4.08, 8.355, 8.972], [0.481, 6.482, 6.378], [0.49, 7.967, 5.592], [2.345, 2.781, 5.66], [3.814, 0.568, 5.8], [7.442, 9.366, 10.864], [0.995, 8.331, 10.252], [0.657, 3.027, 12.527], [2.765, 4.144, 6.515], [6.256, 7.944, 7.02], [7.85, 4.281, 10.571], [1.771, 4.632, 14.203], [8.501, 5.274, 8.257], [5.67, 3.175, 11.585], [6.557, 0.323, 5.682], [7.849, 10.387, 6.613], [0.303, 10.33, 12.837], [0.924, 6.208, 11.972], [1.267, 0.123, 5.488], [1.161, 2.44, 10.022], [5.297, 0.058, 7.971], [2.272, 2.344, 8.831], [1.971, 1.234, 7.701], [5.749, 4.013, 7.196], [7.004, 6.656, 6.402], [0.428, 7.664, 11.627], [9.699, 2.154, 23.921], [2.411, 0.387, 16.922], [6.965, 3.835, 20.687], [0.563, 5.718, 20.283], [9.793, 7.242, 20.146], [3.301, 3.903, 24.347], [1.858, 7.402, 22.826], [4.449, 5.651, 23.914], [3.008, 3.801, 18.771], [2.525, 6.694, 16.097], [6.646, 9.361, 18.611], [9.697, 5.654, 23.929], [5.699, 5.652, 22.329], [5.741, 0.401, 24.295], [0.327, 2.367, 20.246], [1.658, 3.917, 20.732], [8.549, 7.405, 24.356], [9.376, 9.702, 19.144], [8.552, 0.41, 24.356], [1.327, 0.414, 20.587], [8.55, 3.902, 24.351], [4.447, 9.149, 23.919], [0.388, 8.98, 20.241], [0.448, 9.147, 22.344], [6.632, 2.127, 18.687], [7.971, 3.668, 18.932], [7.412, 3.739, 16.81], [0.492, 3.905, 24.294], [6.833, 7.417, 20.697], [6.976, 5.48, 18.74], [1.729, 5.508, 18.657], [2.976, 9.15, 22.532], [4.529, 5.39, 18.187], [4.207, 0.405, 20.538], [6.078, 5.198, 16.762], [8.228, 2.155, 22.532], [0.492, 0.404, 24.294], [7.114, 7.404, 22.822], [2.794, 3.715, 16.801], [3.3, 7.402, 24.346], [9.699, 9.153, 23.931], [5.544, 5.662, 20.2], [8.227, 9.156, 22.545], [2.973, 5.652, 22.53], [7.855, 0.465, 18.726], [0.455, 2.153, 22.338], [4.42, 7.292, 20.097], [6.821, 0.419, 20.688], [0.447, 5.657, 22.342], [2.979, 2.151, 22.537], [5.741, 3.909, 24.294], [5.371, 2.048, 20.265], [3.301, 0.4, 24.35], [5.384, 9.155, 20.188], [-0.077, 0.3, 14.308], [4.052, 2.004, 18.531], [9.796, 4.258, 19.647], [7.115, 0.405, 22.828], [1.726, 7.415, 20.707], [8.226, 5.655, 22.541], [5.74, 7.398, 24.29], [3.353, 5.861, 14.516], [7.112, 3.905, 22.822], [2.783, 0.348, 18.893], [4.447, 2.152, 23.926], [4.071, 9.348, 18.603], [5.701, 2.158, 22.344], [4.401, 3.902, 20.318], [0.491, 7.404, 24.304], [5.702, 9.148, 22.337], [1.863, 3.902, 22.821], [1.864, 0.401, 22.823], [9.728, 5.063, 12.749], [4.972, 4.953, 15.192], [2.248, 1.985, 14.461], [0.787, 5.0, 16.457], [4.729, 0.763, 12.137], [1.438, 9.094, 18.566], [3.405, 9.155, 12.39], [9.294, 8.297, 16.263], [9.361, 5.949, 17.245], [8.606, 0.825, 16.889], [0.158, 10.135, 16.544], [8.134, 7.587, 18.652], [8.095, 2.159, 15.029], [9.505, 10.294, 11.911], [9.059, 1.926, 19.516], [3.639, 7.205, 13.256], [5.689, 1.699, 14.672], [7.122, 0.212, 13.165], [3.741, 1.848, 15.995], [3.041, 7.409, 18.274]]}, "run_times": ["melt and quench of 2 cells with the learned potential PET-MAD, 64 runs (164 atoms): 2,066 to 4,894 s each on 4 vCPUs (AMD EPYC, Intel Xeon).", "r²SCAN relaxation in VASP, 127 runs (164 atoms): 2,316 to 6,812 s each on 16 vCPUs (AMD EPYC, Intel Xeon).", "HSE06 single point in VASP, 4 runs (164 atoms): 1,960 to 2,099 s each on 16 vCPUs (AMD EPYC)."]}